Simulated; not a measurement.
{"formula": "Pd4GaAl3", "space_group": "R-3m", "property": "optical response and colour of a metal", "method": {"name": "r²SCAN", "program": "dft", "known_error": "In our tests on 21 metals, its reflectance near 633 nm missed the measured one by 4 percentage points in the median, but by 19 to 28 in copper, TiN and AuAl₂, and in an earlier test by 38 in VN."}, "notes": ["The spectrum is that of independent particles, without local fields or spin–orbit coupling. The free electrons' damping isn't calculated, but taken as 0.1 eV. The transitions between bands are smeared by 0.1 eV, and their lifetimes, which would smooth peaks and dips, are left out.", "A reflectance is a flat surface's at normal incidence, and the colour is that of its mirror reflection in daylight. They and ε are means over polarisations. The film is free-standing and has that mean ε, and the sunlight is AM1.5G. The sphere is far smaller than the wavelength, and a value for a range is a mean over photon energy. The dip is the lowest clear local minimum from 390 to 750 nm, and its place is only rough.", "The lowest plasmon is taken as the first energy at which ε₁ rises through zero with an ε₂ under 2, or under 5 if that zero is sharp. The strongest peak of energy loss can lie far higher. Over 8 eV ε₁ often grazes zero, so the plasmon can be many eV wide, and another zero could have counted. Its energy hasn't been tested against measurement."], "structure": {"cell": {"a": 4.319, "c": 21.175}, "sites": [["Pd", "6c", 0, 0, 0.1257], ["Pd", "6c", 0, 0, 0.3758], ["Ga", "3a", 0, 0, 0], ["Al", "3b", 0, 0, 0.5], ["Al", "6c", 0, 0, 0.2495]], "relaxed_in": "r²SCAN", "starting_structure": "a calculated one from the Alexandria database"}, "values": {"unscreened_plasma_energy_of_free_electrons_eV": 8.04, "least_unscreened_plasma_energy_over_polarisations_eV": 7.95, "polarisation_of_plasmon_and_onset": "none, as they are those of the mean ε", "lowest_plasmon_eV": 18.16, "interband_onset_eV": null, "reflectance_percent": {"450 nm": 30, "550 nm": 33, "633 nm": 84, "650 nm": 88}, "permittivity_at_633_nm": {"ε1": -6.6, "ε2": 1.7}, "dip_in_reflectance": {"wavelength_nm": 510, "reflectance_percent": 26}, "interband_ε2": {"0.5 eV": 5.6, "0.75 eV": 2.0, "1 eV": 0.99, "1.25 eV": 0.6, "1.5 eV": 0.48, "2 eV": 1.1, "3 eV": 8.2, "5 eV": 5.3}, "plasmonic_quality_−ε1/ε2_at_633_nm": 3.8, "colour_CIELAB": {"L*": 72, "a*": 33, "b*": 18, "C*": 37}, "sunlight_absorbed_by_an_opaque_piece_percent": 26, "daylight_through_a_10_nm_film_percent": 69, "width_of_hyperbolic_range_eV": 0.0, "absorption_of_a_small_sphere_in_water_um2_per_um3": {"400 to 700 nm": 34, "700 to 1350 nm": 1.1}, "mean_interband_ε2_from_800_to_2500_nm": 1.5}, "ground_state": {"method": "r²SCAN", "program": "dft", "energy_above_hull_meV_per_atom": 51, "magnetic_order": "none"}, "notes_on_the_results": {"notes": ["The free electrons' plasma energy is 8.04 eV (8.1 across c and 7.9 along c). The mean ε₁ first rises through zero at 2.33 eV, but with an ε₂ of 3.9 that is too damped to count as a plasmon. With such a loss a zero counts only if its width is under a fifth of its energy, and this one's width is 0.67 eV. The lowest zero that is sharp, or has little loss, is the plasmon at 18.16 eV.", "Up to 8 eV, the mean ε₂ of the transitions between bands has local peaks of 9.2 at 3.7 eV and 7.3 at 5.6 eV. It is already over 1 at 0.3 eV, the lowest energy that is looked at, so no onset is given. But it falls under 1 higher up. Counting only energies below 5 eV, it stays there longest from 1.00 eV, and that stretch ends at 1.98 eV. A clear window, in which it stays under 1 just above the plasmon, is looked for only where the plasmon lies under 5 eV.", "Between 0.5 and 5 eV, a small sphere of it in water absorbs with its most prominent peak at 2.09 eV, where its cross-section for each volume is 98 μm² per μm³ and ε is −3.7 + 2.1i. The sphere's plasmon needs ε₁ near −3.5 and a small ε₂.", "The remaining notes are on the crystal's structure and ground state.", "Another structure of this formula, one from OQMD in space group R3, lies 49 meV per atom below the crystal."]}, "run_times": {"this_property": ["r²SCAN single point with independent-particle optics (8 atoms, 500 k-points, 105 bands, k·p interpolation between the k-points): 2.1 min on 4 vCPUs (Intel Xeon)."]}}